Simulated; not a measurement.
{"material": "amorphous B₅₀Si₅₀ oxynitride with 23% N", "family": "silicate glasses and oxynitrides", "design": {"base": "B", "second": "Si", "second_percent": 50, "third": null, "third_percent": 0, "fourth": null, "fourth_percent": 0, "nitrogen": 23}, "nominal_atomic_percent": {"B": 19.46, "N": 14.05, "O": 47.03, "Si": 19.46}, "method": "One cell of this glass, which learned potentials quenched from the melt and DFT then relaxed. One cell's values scatter about the glass's. Springs kept the hot anions from pairing. So fast a quench leaves more disorder than a real glass has, and the composition may really crystallise or unmix. VASP then calculated the cells in r²SCAN+rVV10 at one k-point, without spin. A cell counts as relaxed if no force is over 0.15 eV/Å. A learned potential proposes how the ions follow a strain or a field, and directions in which it slides are pinned. That can leave one cell's modulus a fifth too high. The moduli are Voigt's averages, an upper bound. Neighbours are counted within 1.32 times the cation's usual distance to its three nearest anions, and their means are over the cations. The mean bond length averages each kind of bond's median. The formation energy is from the elements' crystals and molecules, whose runs had their own cutoff and k-meshes, with no correction. The electrons' responses are plain r²SCAN's. The spectrum is of independent electrons on a finer mesh, with the empty bands raised by HSE06's shift. Tauc's line is fitted where α is 30,000 to 200,000 per cm, and no gap is given where it ends well below the cells' lowest transitions. The index is at 633 nm, from ε∞ in a finite field, with that spectrum's dispersion.", "check_against_measurements": {"summary": "Against measurements on dense films and bulk glasses of oxides and oxynitrides, this method's mean error, and its root-mean-square error in a change, were: density 1% low and 5% (45 cases); Young's modulus 18% low and 21% (29 cases); index 1% high and 3% (34 cases); dielectric constant κ 3% low and 37% (76 cases); Tauc gap 13% low and 23% (31 cases, and 1 with no value). Over amorphous materials of all sorts, they were 1% high and 2% for 50 bond lengths, and 1% high and 13% for 53 coordination numbers. No formation energy or thermal conductivity was compared.", "properties": {"density": {"bar": "met", "least_change_taken_as_resolved": "12%"}, "Young's modulus": {"bar": "missed, with an error in a change of 21% (23% among films), against a bar of 11% and 64% for predicting no change", "least_change_taken_as_resolved": "26%"}, "refractive index": {"bar": "missed, with an error in a change of 4.1% among films, against a bar of 3.5% and 19% for predicting no change", "least_change_taken_as_resolved": "7%"}, "dielectric constant κ": {"bar": "missed, with an error in a change of 37% (45% among films), against a bar of 15% and 90% for predicting no change", "least_change_taken_as_resolved": "57%"}, "Tauc gap": {"bar": "missed, with an error in a change of 23%, against a bar of 9% and 39% for predicting no change", "least_change_taken_as_resolved": "26%"}, "mean bond length": {"bar": "missed, with an error in a change of 2.7% among films, against a bar of 2% and 22% for predicting no change", "least_change_taken_as_resolved": "4%"}, "mean coordination number": {"bar": "missed, with an error in a change of 13% (15% among films), against a bar of 10% and 69% for predicting no change", "least_change_taken_as_resolved": "17%"}}}, "caution": "Some of these results are doubtful; see the notes after them.", "atoms_in_the_cell": {"B": 20, "N": 14, "O": 47, "Si": 19}, "density_g_per_cm3": 2.224, "youngs_modulus_gpa": 69.219, "mean_coordination": 3.436, "mean_bond_length_angstrom": 1.536, "formation_energy_ev_per_atom": -2.281, "static_dielectric_constant": 4.359, "refractive_index": 1.583, "tauc_gap_ev": 5.479, "bulk_modulus_gpa": 46.152, "shear_modulus_gpa": 27.687, "electronic_dielectric_constant": 2.466, "hse06_gap_between_levels_at_gamma_ev": 4.229, "failures": [], "structure_from_the_learned_potential": {"cubic_cell_side_angstrom": 10.789, "positions_angstrom": {"B": [[4.784, 3.166, 8.898], [8.859, 3.016, 0.486], [7.435, 4.132, 3.188], [2.473, 3.434, 8.894], [5.5, 3.896, 1.726], [1.618, 9.123, 8.911], [5.687, 2.446, 3.814], [2.776, 1.186, 1.48], [2.444, 7.652, 2.172], [5.329, 9.624, 9.494], [1.466, 7.278, 10.651], [10.286, 9.888, 3.12], [6.941, 0.197, 4.293], [8.32, 1.716, 9.279], [5.872, 4.173, 6.227], [3.631, 10.725, 8.004], [2.964, 3.685, 1.865], [3.945, 2.993, 5.48], [9.944, 8.682, 8.952], [6.017, 0.964, 8.675]], "N": [[4.98, 10.715, 8.609], [6.284, 3.343, 2.825], [1.837, 8.649, 10.269], [7.41, 0.637, 8.887], [1.783, 6.841, 1.192], [7.749, 5.433, 2.527], [6.626, 8.874, 9.565], [1.532, 4.215, 8.663], [0.406, 6.241, 7.014], [4.607, 9.159, 10.643], [0.39, 8.829, 8.216], [9.534, 3.735, 1.295], [2.257, 7.013, 3.468], [9.41, 8.465, 6.124]], "O": [[9.405, 9.776, 9.581], [0.845, 1.719, 7.287], [6.318, 1.4, 4.421], [3.113, 8.798, 1.881], [1.505, 0.587, 5.032], [7.377, 5.631, 9.482], [3.362, 0.795, 6.982], [5.004, 4.523, 9.087], [5.589, 5.249, 5.446], [1.39, 8.353, 5.734], [7.004, 10.397, 3.051], [9.404, 2.132, 8.627], [2.823, 0.795, 2.785], [6.695, 7.526, 5.973], [9.786, 4.983, 8.986], [3.975, 7.369, 5.618], [5.816, 2.32, 8.727], [6.179, 4.112, 0.566], [9.657, 3.212, 6.28], [9.155, 7.552, 8.974], [2.816, 2.507, 1.175], [7.464, 10.354, 5.378], [8.681, 5.794, 5.711], [4.2, 4.275, 1.853], [8.216, 3.694, 4.216], [7.134, 3.856, 6.608], [2.622, 2.871, 5.724], [9.498, 0.473, 6.649], [8.157, 7.699, 3.875], [5.447, 6.556, 0.102], [8.121, 2.239, 10.547], [2.685, 9.816, 8.363], [2.749, 0.274, 0.458], [4.814, 3.343, 6.49], [7.667, 10.451, 0.578], [10.531, 5.788, 2.749], [9.185, 6.352, 0.495], [3.132, 9.453, 4.332], [9.441, 9.388, 2.142], [3.518, 2.653, 9.051], [6.977, 8.142, 1.586], [0.865, 6.472, 9.777], [0.838, 9.878, 2.929], [5.65, 6.971, 3.576], [9.751, 10.452, 4.224], [1.91, 4.323, 2.434], [4.417, 2.741, 4.221]], "Si": [[5.902, 8.089, 0.135], [3.015, 9.459, 0.4], [6.004, 5.192, 10.166], [7.112, 6.945, 2.896], [8.492, 4.188, 5.741], [9.321, 5.319, 1.757], [7.868, 9.661, 1.936], [9.063, 10.096, 5.648], [0.236, 7.842, 6.772], [2.055, 1.455, 6.268], [8.272, 7.349, 5.506], [8.916, 6.118, 9.688], [7.832, 10.05, 9.784], [5.431, 6.833, 5.21], [10.041, 1.899, 7.16], [0.502, 5.504, 8.476], [2.087, 10.548, 3.775], [2.661, 7.966, 4.83], [1.351, 5.844, 2.527]]}}, "structure_relaxed_by_dft": {"cubic_cell_side_angstrom": 10.822, "positions_angstrom": {"B": [[4.807, 3.215, 8.92], [8.861, 3.054, 0.491], [7.451, 4.162, 3.2], [2.463, 3.476, 8.908], [5.504, 3.915, 1.746], [1.652, 9.111, 8.924], [5.718, 2.469, 3.834], [2.764, 1.16, 1.478], [2.46, 7.654, 2.166], [5.356, 9.682, 9.539], [1.493, 7.263, 10.668], [10.336, 9.904, 3.136], [6.971, 0.194, 4.285], [8.326, 1.743, 9.295], [5.889, 4.206, 6.259], [3.654, 10.738, 8.037], [2.93, 3.666, 1.877], [3.954, 3.014, 5.522], [10.001, 8.719, 8.979], [6.024, 0.984, 8.711]], "N": [[4.992, 10.763, 8.649], [6.295, 3.382, 2.845], [1.857, 8.64, 10.29], [7.414, 0.659, 8.932], [1.798, 6.831, 1.187], [7.769, 5.466, 2.541], [6.656, 8.924, 9.598], [1.455, 4.149, 8.599], [0.392, 6.257, 7.029], [4.635, 9.216, 10.696], [0.416, 8.836, 8.239], [9.524, 3.742, 1.341], [2.255, 7.029, 3.471], [9.429, 8.489, 6.158]], "O": [[9.448, 9.84, 9.551], [0.828, 1.689, 7.283], [6.352, 1.4, 4.393], [3.119, 8.803, 1.876], [1.553, 0.576, 5.036], [7.41, 5.69, 9.549], [3.352, 0.794, 7.037], [5.054, 4.569, 9.104], [5.619, 5.284, 5.474], [1.379, 8.377, 5.732], [7.043, 10.419, 3.042], [9.423, 2.128, 8.642], [2.876, 0.76, 2.782], [6.708, 7.565, 5.994], [9.81, 5.012, 9.031], [3.98, 7.383, 5.633], [5.822, 2.345, 8.752], [6.182, 4.168, 0.584], [9.675, 3.221, 6.302], [9.203, 7.597, 9.055], [2.728, 2.486, 1.202], [7.488, 10.378, 5.372], [8.69, 5.818, 5.745], [4.182, 4.21, 1.844], [8.235, 3.733, 4.233], [7.151, 3.865, 6.623], [2.631, 2.866, 5.76], [9.497, 0.485, 6.649], [8.177, 7.728, 3.898], [5.454, 6.605, 0.095], [8.129, 2.301, 10.555], [2.745, 9.778, 8.38], [2.731, 0.248, 0.456], [4.809, 3.399, 6.534], [7.747, 10.474, 0.569], [10.56, 5.812, 2.766], [9.239, 6.369, 0.517], [3.15, 9.451, 4.334], [9.484, 9.403, 2.16], [3.531, 2.731, 9.102], [7.01, 8.175, 1.589], [0.924, 6.439, 9.782], [0.857, 9.914, 2.935], [5.668, 7.009, 3.589], [9.804, 10.452, 4.248], [1.899, 4.333, 2.462], [4.454, 2.756, 4.277]], "Si": [[5.925, 8.135, 0.128], [3.028, 9.467, 0.392], [6.028, 5.239, 10.209], [7.135, 6.974, 2.913], [8.515, 4.207, 5.762], [9.347, 5.335, 1.782], [7.913, 9.685, 1.933], [9.087, 10.116, 5.663], [0.237, 7.853, 6.787], [2.061, 1.447, 6.29], [8.292, 7.376, 5.536], [8.959, 6.155, 9.741], [7.874, 10.093, 9.795], [5.446, 6.864, 5.226], [10.06, 1.9, 7.172], [0.497, 5.499, 8.476], [2.12, 10.563, 3.777], [2.659, 7.974, 4.844], [1.347, 5.861, 2.533]]}}, "notes_on_the_results": {"known_limit": "Over the 6 cells of amorphous B₅₀Si₅₀ oxynitride with 23% N, 10 of the 116 B atoms have only two neighbours. The learned potential's fast quench often leaves such atoms, so boron's coordination here, and the properties that depend on it, needn't be a real glass's."}, "run_times": ["melt and quench on the learned potential PET-MAD-S 1.6 (with VASP's single points, to correct its pressure), 6 runs (98 to 103 atoms): 5,808 to 8,683 s each on 4 vCPUs (AMD EPYC).", "r²SCAN+rVV10 relaxation in VASP, 6 runs (98 to 103 atoms): 261 to 765 s each on 16 vCPUs (AMD EPYC, Intel Xeon).", "r²SCAN response to a field in VASP, 4 runs (98 to 100 atoms): 813 to 1,705 s each on 16 vCPUs (AMD EPYC).", "r²SCAN response to a field in VASP (again, by damped steps, as the Born charges had missed their sum rule), 2 runs (98 to 100 atoms): 809 to 1,367 s each on 16 vCPUs (AMD EPYC, Intel Xeon).", "r²SCAN+rVV10 force constants in VASP, 4 runs (98 to 100 atoms): 458 to 718 s each on 16 vCPUs (AMD EPYC, Intel Xeon).", "r²SCAN+rVV10 elastic constants in VASP, 6 runs (98 to 103 atoms): 692 to 1,135 s each on 16 vCPUs (AMD EPYC, Intel Xeon).", "HSE06 levels in VASP, 4 runs (98 to 100 atoms): 89 to 145 s each on 16 vCPUs (AMD EPYC).", "r²SCAN optical spectrum in VASP, 4 runs (98 to 100 atoms): 376 to 505 s each on 16 vCPUs (AMD EPYC, Intel Xeon)."]}